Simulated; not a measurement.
{"reaction": "SnMe3(nBu) → SnMe3 + nBu", "what": "Loss of nBu from butyltrimethyltin as a radical, in the gas", "ligands": {"Me": "methyl", "nBu": "butyl"}, "about": "Each species is calculated as one uncharged molecule in vacuum, in its lowest form found, whatever its form in a real solid, liquid or vapour. Molecules are chosen to fill series, and some have never been made.", "series": ["Loss of nBu from MMe3(nBu) as a radical, in the gas", "Loss of X from SnMe3X as a radical, in the gas"], "method": {"program": "The DFT code, in Gaussian basis sets, with all electrons and scalar relativity (X2C).", "structures": "Shapes, conformers and spins were searched with the learned potential OrbMol-v2. The lowest few of each spin were then relaxed in PBE0-D3(BJ), which also gave the harmonic vibrations. That used x2c-TZVPPall on C and H, and the energies' basis on other atoms.", "energies": "Single points on those structures, each with a search for lower electronic states, in x2c-TZVPPall (quadruple zeta from K on) with added diffuse functions, and with no counterpoise correction. Open shells are unrestricted, and so is a singlet where that lowers it. Each species has the spin that is lowest in ωB97M-V, which is the main method. ωB97M(2) is a double hybrid.", "CCSD(T)": "On restricted Hartree–Fock orbitals, in x2c-TZVPPall, plus MP2's change on going to x2c-QZVPPall with added diffuse functions. Hf to Hg instead have cc-pwCVTZ-PP and cc-pwCVQZ-PP, with core potentials. The valence is correlated, with any shells just under it, and the rest is frozen. It isn't extrapolated to a complete basis.", "thermal_terms": "An ideal gas at 1 bar, of rigid rotors with PBE0-D3(BJ)'s unscaled harmonic vibrations. The entropy of modes under about 100 cm⁻¹ is damped by Grimme's formula. Only one conformer counts, so entropies and free energies of floppy molecules are rough. All the methods share these terms, and the spin–orbit shift.", "charges_and_bond_orders": "Intrinsic charges and spin populations come from the DFT code's own form of intrinsic atomic orbitals, and bond orders are Wiberg–Mayer indices in similar orbitals.", "spin_orbit_coupling": "Its shift is that of self-consistent two-component PBE0, in a triple-zeta basis with spin–orbit core potentials on heavy atoms. A light degenerate radical has its first-order lowering instead, and a free F, Cl or Br atom has its hydride's shift plus that lowering (an atom's from the DFT code's built-in PBE atom)."}, "check_against_measurements": "On 36 measured main-group bond enthalpies (nearly all to H, halogens or alkyls, and none of them to Ga or In), ωB97M-V is off by a mean of 10 kJ/mol (3.1%), and passes the marks that were set beforehand. Its changes between like molecules are 18% off, and 40 of the 40 clear ones have the right sign. The other methods' mean errors are PBE0-D3(BJ) 4.7% on 39, r²SCAN-D4 5.4% on 39, ωB97M(2) 3.3%, CCSD(T) 3.3% on 38. Cases that the two ωB97M functionals were probably fitted to don't count for those.", "check_of_the_search": "Of 139 random reactions that were searched again, with 2.5 times the effort and other random starts, 0 of 263 species and 2 of 32 saddles came out over 4 kJ/mol lower. The largest fall in a barrier was 41 kJ/mol (13%). The reaction enthalpies moved by a mean of 0.1 kJ/mol (0.04%). That leaves out 1 whose repeat hadn't ended.", "products_less_reactants": {"enthalpy_at_298_K_kJ_per_mol": {"ωB97M-V": 278.6, "PBE0-D3(BJ)": 266.7, "r²SCAN-D4": 247.5, "ωB97M(2)": 284.6, "CCSD(T)": 283.3}, "agreement": "The 5 values agree on its sign. They span 37 kJ/mol, or 13% of ωB97M-V's.", "its_parts_kJ_per_mol": {"ωB97M-V electronic energy": 292.4, "spin–orbit shift": -0.2, "PBE0-D3(BJ) zero-point energy": -16.0, "heating to 298 K": 2.4}, "PBE0-D3(BJ)_entropy_at_298_K_J_per_mol_K": 188, "ωB97M-V_Gibbs_energy_at_1_bar_kJ_per_mol": {"298 K": 222, "500 K": 182, "700 K": 142}, "D3(BJ)_dispersion's_part_of_PBE0's_value_kJ_per_mol": 16.0}, "the_broken_bond_in_PBE0-D3(BJ)": {"ligand": "nBu", "distances_Å": {"Sn–C": 2.164}, "bond_order": 0.86, "relaxed_force_constant_N_per_m": 201, "ligand's_intrinsic_charge_e": -0.27, "ligand's_Bader_charge_e": -0.38, "electronic_energy_to_part_the_unrelaxed_fragments_kJ_per_mol": 314, "their_relaxation_afterwards_kJ_per_mol": {"the rest": -1, "the ligand": -33}}, "ceilings_on_the_rate": {"method": "A rough ceiling, as no path was searched: the equilibrium constant, times the rate at which the two products would rejoin if every collision of hard spheres 5 Å across did so, and at most kT/h. A barrier to rejoining, a change of spin or the need to line up makes the real rate lower, perhaps by powers of ten. It's the forward rate alone, in the high-pressure limit, so a small molecule at a reactor's pressure can be far slower, and a surface far faster. The rates aren't checked against measurements, and an error of 10 kJ/mol changes one 8-fold at 300 °C. The methods share their entropies, whose error can be tenfold too, and isn't in the spread.", "200 °C": {"log10_of_the_rate_per_s": {"ωB97M-V": -11.0, "PBE0-D3(BJ)": -9.6, "r²SCAN-D4": -7.5, "ωB97M(2)": -11.6, "CCSD(T)": -11.5}, "spread_across_methods_in_powers_of_ten": 4.1, "in_ωB97M-V": {"set_by": "the products' parting", "ΔH_kJ_per_mol": 278, "log10_of_the_prefactor_of_exp(−ΔH/RT)_per_s": 19.7}}, "300 °C": {"log10_of_the_rate_per_s": {"ωB97M-V": -5.6, "PBE0-D3(BJ)": -4.5, "r²SCAN-D4": -2.7, "ωB97M(2)": -6.1, "CCSD(T)": -6.0}, "spread_across_methods_in_powers_of_ten": 3.4, "in_ωB97M-V": {"set_by": "the products' parting", "ΔH_kJ_per_mol": 277, "log10_of_the_prefactor_of_exp(−ΔH/RT)_per_s": 19.7}}, "400 °C": {"log10_of_the_rate_per_s": {"ωB97M-V": -1.8, "PBE0-D3(BJ)": -0.8, "r²SCAN-D4": 0.6, "ωB97M(2)": -2.2, "CCSD(T)": -2.1}, "spread_across_methods_in_powers_of_ten": 2.9, "in_ωB97M-V": {"set_by": "the products' parting", "ΔH_kJ_per_mol": 276, "log10_of_the_prefactor_of_exp(−ΔH/RT)_per_s": 19.7}}}, "species": [{"species": "SnMe3(nBu)", "name": "butyltrimethyltin", "formula": "C7H18Sn", "spin": "singlet", "starts_relaxed": {"by the learned potential": 40, "by DFT, until clearly higher": 3}, "in_PBE0-D3(BJ)": {"bonds_to_the_centre": [{"ligand": "Me", "count": 3, "distances_Å": {"Sn–C": 2.151}, "bond_order": 0.88, "relaxed_force_constant_N_per_m": 209, "ligand's_intrinsic_charge_e": -0.3}, {"ligand": "nBu", "count": 1, "distances_Å": {"Sn–C": 2.164}, "bond_order": 0.86, "relaxed_force_constant_N_per_m": 201, "ligand's_intrinsic_charge_e": -0.27}], "angles_degrees": {"C–Sn–C": [109, 110, 111]}, "centre's_charge_e": {"intrinsic": 1.16, "Bader": 1.59}, "dipole_moment_D": 0.23, "highest_filled_level_eV": -7.17, "orbital_gap_eV": 6.85, "zero_point_energy_kJ_per_mol": 602.8, "entropy_at_298_K_J_per_mol_K": 504, "strongest_harmonic_infrared_bands_[cm⁻¹,km/mol]": [[528, 89], [776, 157], [3056, 54], [3115, 75], [3151, 55]], "atoms_Å": "Sn 0.000 0.000 0.000; C 1.920 -0.729 -0.641; H 2.277 -1.512 0.029; H 2.646 0.084 -0.642; H 1.855 -1.139 -1.649; C 0.182 0.889 1.950; H 0.880 1.727 1.919; H 0.545 0.158 2.673; H -0.787 1.257 2.286; C -0.683 1.502 -1.379; H -1.659 1.883 -1.074; H -0.772 1.081 -2.380; H 0.019 2.335 -1.413; C 0.364 -4.390 2.154; C -0.197 -3.028 1.786; C -0.791 -2.989 0.387; C -1.405 -1.645 0.018; H 0.791 -4.392 3.159; H -0.413 -5.157 2.122; H 1.151 -4.690 1.458; H 0.596 -2.276 1.867; H -0.964 -2.733 2.510; H -0.011 -3.255 -0.336; H -1.549 -3.778 0.310; H -2.208 -1.388 0.715; H -1.857 -1.688 -0.977"}}, {"species": "SnMe3", "name": "trimethyltin", "formula": "C3H9Sn", "spin": "doublet", "⟨S²⟩_in_ωB97M-V": 0.752, "starts_relaxed": {"by the learned potential": 16, "by DFT, until clearly higher": 1}, "in_PBE0-D3(BJ)": {"bonds_to_the_centre": [{"ligand": "Me", "count": 3, "distances_Å": {"Sn–C": 2.164}, "bond_order": 0.91, "relaxed_force_constant_N_per_m": 194, "ligand's_intrinsic_charge_e": -0.28}], "angles_degrees": {"C–Sn–C": [108]}, "centre's_charge_e": {"intrinsic": 0.84, "Bader": 1.14}, "centre's_intrinsic_spin_population": 0.81, "dipole_moment_D": 0.38, "highest_filled_level_eV": -5.3, "orbital_gap_eV": 2.93, "zero_point_energy_kJ_per_mol": 280.2, "entropy_at_298_K_J_per_mol_K": 373, "strongest_harmonic_infrared_bands_[cm⁻¹,km/mol]": [[513, 70], [776, 134], [3052, 39], [3145, 23], [3166, 16]], "atoms_Å": "Sn 0.000 0.000 0.000; C 1.465 -0.328 1.559; H 2.473 -0.183 1.174; H 1.284 0.391 2.361; H 1.377 -1.337 1.961; C -1.965 -0.223 0.880; H -2.063 0.494 1.698; H -2.096 -1.230 1.273; H -2.740 -0.026 0.140; C 0.196 2.050 -0.667; H -0.552 2.279 -1.426; H 0.046 2.709 0.191; H 1.188 2.225 -1.080"}}, {"species": "nBu", "name": "butyl radical", "formula": "C4H9", "smiles": "[CH2]CCC", "spin": "doublet", "⟨S²⟩_in_ωB97M-V": 0.753}], "run_times": ["search over shapes, conformers and spins, with the learned potential OrbMol-v2, 3 runs (13 to 26 atoms): 29 to 218 s each on 4 vCPUs (AMD EPYC).", "PBE0-D3(BJ) relaxations and vibrations, in the DFT code (26 atoms): 388 s on 8 vCPUs (AMD EPYC).", "single points in four functionals, with PBE0's charges and bond orders, in the DFT code (26 atoms): 226 s on 8 vCPUs (AMD EPYC).", "PBE0-D3(BJ) relaxations and vibrations, in the DFT code, 2 runs (13 atoms): 25 to 248 s each on 4 vCPUs (AMD EPYC).", "single points in four functionals, with PBE0's charges and bond orders, in the DFT code, 2 runs (13 atoms): 35 to 102 s each on 4 vCPUs (AMD EPYC).", "PBE0 single points without and with spin–orbit coupling, in the DFT code (26 atoms): 20 s on 8 vCPUs (AMD EPYC).", "CCSD(T) in a triple-zeta basis, and MP2 in a quadruple-zeta one, in the DFT code (26 atoms): 22 s on one H200.", "PBE0 single points without and with spin–orbit coupling, in the DFT code, 2 runs (13 atoms): 21 to 35 s each on 4 vCPUs (AMD EPYC).", "CCSD(T) in a triple-zeta basis, and MP2 in a quadruple-zeta one, in the DFT code (13 atoms): 183 s on 16 vCPUs (AMD EPYC).", "CCSD(T) in a triple-zeta basis, and MP2 in a quadruple-zeta one, in the DFT code (13 atoms): 103 s on 8 vCPUs (AMD EPYC).", "PBE0-D3(BJ) single points of the two unrelaxed fragments, in the DFT code (13 atoms): 8 s on 8 vCPUs (AMD EPYC)."]}